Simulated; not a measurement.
{"formula": "Ru4Al3Si", "space_group": "P4/mmm", "property": "Mössbauer parameters", "of": {"nucleus": "99Ru"}, "method": {"name": "r²SCAN", "program": "dft", "known_error": "In our tests its isomer shifts missed 11 measured ones by 0.06 mm/s on average, of a range of 1.9."}, "notes": ["The parameters are for atoms at rest. Velocities are for the γ ray of 89.4 keV. The coupling is eQVzz, for the excited level's tabulated quadrupole moment Q of +231 mb (Stone, IAEA, INDC(NDS)-0833, 2021). A site's number counts its element's sites in the structure's order.", "The isomer shift is against Ru metal, from the density at the nucleus by a straight line that is fitted to the measured shifts of 11 sites. Four of those are complex ions, which we calculated in salts of our own choice. We haven't compared this nucleus's calculated couplings with measured ones."], "values": {"sites": {"Ru1": {"isomer_shift_mm_per_s": -0.38, "quadrupole_coupling_mm_per_s": 0.1, "Vzz_1e21_V_per_m2": 1.31, "asymmetry": 0, "Vzz_axis": "along c"}, "Ru2": {"isomer_shift_mm_per_s": -0.42, "quadrupole_coupling_mm_per_s": -0.13, "Vzz_1e21_V_per_m2": -1.67, "asymmetry": 0, "Vzz_axis": "along c (towards a neighbouring Ru)"}}, "mean_isomer_shift_mm_per_s": -0.4}, "structure": {"cell": {"a": 2.954, "c": 11.905}, "sites": [["Ru", "2g", 0, 0, 0.1268], ["Ru", "2g", 0, 0, 0.3831], ["Al", "1c", 0.5, 0.5, 0], ["Al", "2h", 0.5, 0.5, 0.2505], ["Si", "1d", 0.5, 0.5, 0.5]], "relaxed_in": "r²SCAN", "starting_structure": "a calculated one from the Alexandria database"}, "ground_state": {"method": "r²SCAN", "program": "dft", "energy_above_hull_meV_per_atom": 13, "magnetic_order": "none"}, "notes_on_the_results": {"notes": ["At Ru1, a coarser mesh of k-points changes the quadrupole coupling by 0.01 mm/s.", "At Ru2, a coarser mesh of k-points changes the quadrupole coupling by 0.01 mm/s.", "By Löwdin's projections, Ru1's d orbitals hold 7.63 electrons, and dxy + dx²−y² − (dxz + dyz)/2 − dz² is −0.03, with z along the axis of Vzz; Ru2's d orbitals hold 7.60 electrons, and dxy + dx²−y² − (dxz + dyz)/2 − dz² is −0.01, with z along the axis of Vzz. These counts move charge from anions to cations, so they compare only between sites with like neighbours, and to about 0.03 electron. A positive imbalance makes Vzz more positive, but uneven p orbitals, which aren't counted, often outweigh it.", "The remaining notes are on the crystal's structure and ground state.", "The crystal lies 13 meV per atom above another structure of this formula, one built by analogy with a form of V₃Ru₄Si, in space group R-3m."]}, "run_times": {"this_property": ["r²SCAN single point with electric field gradients (8 atoms, 3,920 k-points): 14 s on 16 vCPUs (AMD EPYC).", "r²SCAN single point with electric field gradients (8 atoms, 1,800 k-points): 19 s on 4 vCPUs (AMD EPYC).", "r²SCAN single point (8 atoms, 864 k-points): 19 s on 4 vCPUs (AMD EPYC).", "Together these used 6.3 vCPU-minutes."]}}